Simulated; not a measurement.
{"material": "amorphous InGaZnO₄", "defect": "Al in place of In", "method": "These results are calculated by density functional theory, in the hybrid HSE06 unless a key names another functional. The film is modelled by 6 periodic cells, with no surface, which were chosen from 8 for a low energy and a wide gap. First the learned potential PET-MAD-S 1.6 quenched them from the melt at about 60 K/ps, with springs to keep hot anions from pairing. r²SCAN then aged each by keeping whichever of over 100 local disturbances lowered it, and r²SCAN+rVV10 relaxed it to zero stress. Plain r²SCAN then relaxed its atoms once more. Each site is a random In atom of a cell. The film only relaxes about the defect, and isn't melted or annealed with it, so an impurity that was there during growth may be bonded otherwise. Our plane-wave PAW DFT code relaxed each charge at fixed volume and spin, first in r²SCAN (500 eV) from distorted starts and from the neighbouring charges' structures, and then in HSE06 (450 eV) from the best of those, at the k-point (¼, ¼, ¼), with Γ too for the band edges. Spin–orbit coupling and zero-point motion are left out. Charged cells have Kumagai and Oba's correction, and vertical levels that of Gake et al., both in our own code, with the film's dielectric constants from perturbation theory in r²SCAN, at Γ in one to three of its cells.", "known_error": "In our tests, mostly on vacancies, H and main-group guests in oxides and nitrides, a site's thermodynamic level in HSE06 moved by 0.05 eV in VASP at the same structures (root mean square), by 0.2 in a cell four times as large, and by 0.2 with 60% more starts, which moved a mean of six sites by 0.1. Most hardly moved, and a few by 1 eV or more. Those starts moved HSE06's vertical levels by 0.4 eV, and formation energies in both HSE06 and r²SCAN by 0.2, apart from two sites in Si₃N₄. Where we compared them, HSE06's gaps of such cells lay from about 1.5 eV under measured ones (SiO₂ and AlN) to about 1 over (Nb₂O₅), so whether a level near an edge is in a real film's gap isn't settled.", "check_against_measurements": "In HSE06, eleven vertical levels in amorphous oxides were 0.9 eV from measured absorption, photoemission and detrapping energies (root mean square), which misses our bar of 0.6, though an absorption also has the attraction that these leave out. The error in a change was 1.2 eV, against 2.1 for predicting none. HSE06's thermodynamic levels in two silicate glasses failed against redox potentials in melts: under 80% of pairs were in order, and changes were worse than predicting none. A melt compensates each charge and these cells don't, and the errors follow the defect's charge, by about 1 eV for each unit.", "definitions": "A level is the Fermi level at which two relaxed charges are equal in energy, whatever barrier lies between them. A vertical level keeps the atoms of its first charge, and has no attraction between electron and hole. Each method's edges are its own highest filled and lowest empty levels of the same cell with nothing added. They can be tail states, and they and the film's own traps can lie on the miscoordinated atoms that a fast quench leaves. U is the level at which a charge gains an electron less that at which it loses one. It is given only at sites where every carrier is on or beside the defect, and the spin on the Al changes in both steps with no bond between anions made or broken, so its mean needn't be the difference of the mean levels. A carrier counts as spread if under about half of it lies in a sphere of 15 atoms' volume. So small a cell can't hold a shallow, hydrogen-like state. A state with no unpaired electron is spin-restricted. Each method has its own state of each charge, which is the lowest that it found, except that one with a spread carrier has to be 0.7 eV lower to count, and one with a carrier trapped elsewhere 0.5 eV. Charges that weren't tried can be lower, as the film itself can trap further carriers. A bond is any contact within 0.45 Å of the covalent radii's sum that no third atom bridges at over 80°. Formation energies have the Fermi level at the method's own valence edge, and exchange atoms with fcc Al and tetragonal In. They leave out what the glass itself gained, where undoing the defect shows a gain. If the Al held all the change, its formal valence would be the charge plus 3. An atom's spin or share is that in its Voronoi cell.", "charges_tried": ["+1", "0", "−1"], "site": "6 of 6", "place_angstrom": [0.74, 5.44, 10.12], "bonds_of_the_In_that_was_there_in_r2scan": "O at 2.10, O at 2.13, O at 2.17, O at 2.19, O at 2.19, O at 2.28 Å", "the_host_cells_atoms_by_number_of_bonds_in_r2scan": {"Ga": {"4": 10, "5": 4, "6": 1}, "In": {"5": 8, "6": 7}, "O": {"3": 29, "4": 31}, "Zn": {"3": 1, "4": 10, "5": 4}}, "structure_before_relaxing_made_from_the_r2scan_host": {"lattice_angstrom": [[10.852, 0.009, 0.116], [0.005, 11.096, 0.023], [0.115, 0.02, 10.898]], "positions_angstrom": {"Ga1": [1.98, 8.16, 0.97], "Ga2": [5.51, 4.21, 3.62], "Ga3": [10.78, 1.68, 2.45], "Ga4": [3.16, 4.22, 8.77], "Ga5": [2.85, 0.72, 4.8], "Ga6": [7.01, 8.14, 6.9], "Ga7": [9.15, 3.21, 10.74], "Ga8": [-0.01, 5.17, 2.72], "Ga9": [3.76, 7.09, 9.47], "Ga10": [5.55, 5.18, 7.57], "Ga11": [4.86, 7.73, 2.02], "Ga12": [4.9, 6.99, 5.09], "Ga13": [1.64, 10.48, 9.37], "Ga14": [3.97, 1.52, 7.95], "Ga15": [0.06, 2.41, 5.04], "In16": [9.33, 0.13, 10.84], "In17": [3.83, 9.48, 6.91], "In18": [6.89, 8.58, 10.39], "In19": [1.81, 6.89, 6.87], "In20": [9.7, 8.4, 8.48], "In21": [9.42, 7.43, 0.89], "In22": [0.25, 2.29, 8.01], "In23": [10.63, 9.72, 3.07], "In24": [7.03, 9.74, 2.78], "In25": [8.84, 0.07, 5.67], "In26": [7.78, 1.88, 2.81], "In27": [2.65, 11.22, 1.82], "In28": [6.36, 1.34, 10.68], "In29": [6.59, 5.05, 0.94], "O30": [7.24, 0.03, 4.24], "O31": [2.4, 2.44, 8.46], "O32": [6.36, 2.83, 1.26], "O33": [9.89, 6.07, 4.13], "O34": [5.69, 9.21, 1.35], "O35": [6.45, 10.56, 9.72], "O36": [4.61, 5.48, 9.2], "O37": [4.25, 0.77, 0.54], "O38": [7.52, 0.29, 1.38], "O39": [4.84, 8.38, 10.06], "O40": [3.23, 7.75, 5.34], "O41": [2.32, 6.85, 10.66], "O42": [8.4, 1.73, 9.76], "O43": [2.53, 4.11, 10.57], "O44": [-0.14, 0.96, 6.41], "O45": [4.26, 1.05, 6.19], "O46": [8.71, 8.5, 2.8], "O47": [10.74, 3.49, 9.83], "O48": [7.59, 7.55, 8.59], "O49": [2.96, 8.03, 8.11], "O50": [9.97, 6.67, 9.68], "O51": [7.92, 4.44, 10.33], "O52": [2.38, 10.36, 5.8], "O53": [7.41, 1.24, 6.77], "O54": [4.79, 6.08, 1.21], "O55": [9.07, 9.21, 10.45], "O56": [1.63, 5.49, 5.31], "O57": [1.62, 2.02, 1.53], "O58": [10.26, 9.62, 5.09], "O59": [10.41, 0.04, 1.59], "O60": [4.02, 0.57, 3.37], "O61": [1.85, 5.41, 2.53], "O62": [0.33, 8.14, 1.71], "O63": [2.05, 2.44, 4.96], "O64": [2.31, 9.88, 11.06], "O65": [9.35, 2.55, 1.52], "O66": [4.03, 3.65, 2.54], "O67": [5.84, 9.59, 6.77], "O68": [3.09, 8.12, 2.42], "O69": [3.36, 10.88, 8.65], "O70": [6.24, 2.58, 4.07], "O71": [5.53, 6.85, 6.8], "O72": [7.85, 7.39, 5.49], "O73": [10.42, 3.55, 6.54], "O74": [10.58, 7.14, 6.85], "O75": [5.79, 7.75, 3.66], "O76": [4.19, 3.95, 7.16], "O77": [1.3, 11.23, 3.43], "O78": [8.48, 9.68, 7.24], "O79": [10.24, 5.44, 1.14], "O80": [9.61, 1.44, 4.08], "O81": [7.25, 4.56, 7.67], "O82": [7.41, 6.98, 0.69], "O83": [0.5, 0.83, 9.68], "O84": [4.46, 5.23, 4.71], "O85": [0.61, 9.52, 8.22], "O86": [7.01, 5.08, 3.0], "O87": [1.76, 5.32, 8.25], "O88": [5.48, 2.07, 8.86], "O89": [0.21, 3.41, 3.37], "Zn90": [6.93, 10.81, 7.91], "Zn91": [4.45, 10.25, 10.31], "Zn92": [3.23, 5.01, 1.14], "Zn93": [7.74, 6.73, 3.68], "Zn94": [10.51, 5.32, 5.87], "Zn95": [1.59, 2.38, 10.54], "Zn96": [7.19, 2.69, 8.01], "Zn97": [9.67, 7.8, 5.23], "Zn98": [2.2, 3.36, 3.05], "Zn99": [2.99, 4.13, 5.66], "Zn100": [5.96, 1.13, 5.34], "Zn101": [0.63, 10.22, 6.4], "Zn102": [4.82, 1.91, 2.2], "Zn103": [8.26, 5.74, 8.96], "Zn104": [2.43, 6.71, 3.83], "Al105": [0.74, 5.44, 10.12]}}, "gap_in_hse06_ev": 2.77, "gap_in_r2scan_ev": 1.54, "levels": [{"charges": "+1/0", "above_valence_edge_in_hse06_ev": 0.74, "below_conduction_edge_in_hse06_ev": 2.03, "above_valence_edge_in_r2scan_ev": -0.15, "notes_on_hse06": ["Here a carrier lies mainly on the film's atoms beyond the defect's first neighbours at charge +1, in a trap that the film has anyway or that the defect made."]}, {"charges": "0/−1", "above_valence_edge_in_hse06_ev": null, "below_conduction_edge_in_hse06_ev": null, "notes_on_hse06": ["Here there is no value, as a carrier is spread over the cell at charge −1."]}], "states_in_hse06": [{"charge": "+1", "unpaired_electrons": 1, "carriers": "some trapped elsewhere in the film", "lowest_of_the_charges_tried_at_fermi_levels": "below 0.74 eV", "formation_energy_in_r2scan_ev": -3.16, "correction_included_in_hse06_ev": -0.02, "bonds_of_the_added_Al": "O at 1.80, O at 1.83, O at 1.91, O at 1.96, O at 2.00 Å", "atoms_with_most_spin": [{"atom": "O56", "spin": 0.87, "from_the_added_atom_angstrom": 4.1, "bonds": "Zn at 1.97, Zn at 2.12, In at 2.20 Å"}], "other_minima": [{"uncorrected_energy_over_this_in_hse06_ev": 0.2, "unpaired_electrons": 1}, {"uncorrected_energy_over_this_in_hse06_ev": 0.54, "unpaired_electrons": 1, "carriers": "on or beside the defect"}], "unpaired_electrons_tried_in_either_method": [1], "starts": {"HSE06": 4, "r²SCAN": 15}, "largest_force_ev_per_angstrom": 0.009, "relaxed_positions_of_atoms_that_moved_over_0.15_angstrom": {"Ga1": [1.87, 8.29, 0.7], "Ga7": [9.56, 3.94, 11.26], "Ga8": [-0.02, 5.12, 2.92], "Ga9": [3.71, 7.21, 9.36], "Ga12": [4.62, 6.83, 5.06], "Ga13": [1.6, 10.68, 9.32], "Ga14": [4.04, 1.71, 8.01], "In17": [3.92, 9.82, 7.0], "In19": [1.76, 7.04, 6.82], "In22": [-0.55, 2.24, 8.25], "In24": [7.19, 9.84, 2.65], "O31": [2.58, 2.53, 8.8], "O33": [10.16, 6.09, 4.39], "O34": [5.89, 9.09, 1.35], "O40": [2.88, 7.45, 5.09], "O41": [2.08, 7.04, 10.33], "O42": [8.54, 1.57, 9.39], "O43": [2.26, 4.51, 10.6], "O47": [10.8, 3.83, 9.87], "O49": [3.15, 8.08, 7.85], "O50": [10.24, 6.61, 9.83], "O51": [8.0, 4.3, 10.43], "O56": [1.57, 5.09, 5.83], "O64": [2.16, 10.05, 11.01], "O68": [3.08, 8.31, 2.1], "O73": [10.16, 3.48, 6.66], "O75": [5.52, 7.6, 3.67], "O76": [4.22, 3.81, 7.29], "O79": [10.0, 5.36, 1.42], "O82": [7.48, 6.83, 0.36], "O83": [0.41, 0.95, 9.69], "O84": [4.51, 4.99, 4.88], "Zn90": [7.09, 10.84, 7.95], "Zn93": [7.44, 6.85, 3.68], "Zn94": [10.32, 5.29, 6.17], "Zn95": [1.54, 2.59, 10.51], "Zn99": [3.11, 3.87, 5.72], "Zn103": [8.16, 5.75, 9.17], "Zn104": [2.18, 7.13, 3.37], "Al105": [0.9, 5.57, 9.8]}}, {"charge": "0", "unpaired_electrons": 0, "lowest_of_the_charges_tried_at_fermi_levels": "above 0.74 eV", "formation_energy_in_r2scan_ev": -3.31, "bonds_of_the_added_Al": "O at 1.78, O at 1.84, O at 1.92, O at 1.95, O at 2.00 Å", "other_minima": [{"uncorrected_energy_over_this_in_hse06_ev": 0.2, "unpaired_electrons": 0}], "unpaired_electrons_tried_in_either_method": [0], "starts": {"HSE06": 3, "r²SCAN": 8}, "largest_force_ev_per_angstrom": 0.02, "relaxed_positions_of_atoms_that_moved_over_0.15_angstrom": {"Ga7": [9.58, 3.92, 11.24], "Ga8": [-0.03, 5.16, 2.89], "In17": [3.87, 9.68, 6.93], "In22": [-0.48, 2.25, 8.23], "O31": [2.6, 2.51, 8.73], "O41": [2.13, 6.98, 10.42], "O42": [8.58, 1.59, 9.35], "O43": [2.3, 4.44, 10.56], "O47": [10.82, 3.82, 9.85], "O49": [3.08, 8.08, 7.96], "O50": [10.28, 6.6, 9.8], "O51": [8.02, 4.34, 10.4], "O68": [3.09, 8.09, 2.26], "O73": [10.3, 3.54, 6.64], "O79": [10.02, 5.36, 1.37], "O82": [7.49, 6.89, 0.46], "Zn95": [1.58, 2.56, 10.48], "Al105": [0.94, 5.56, 9.8]}}, {"charge": "−1", "unpaired_electrons": 1, "carriers": "some spread over the cell", "bonds_of_the_added_Al": "O at 1.79, O at 1.84, O at 1.92, O at 1.95, O at 1.99 Å", "atoms_with_most_spin": [{"atom": "In22", "spin": 0.04, "from_the_added_atom_angstrom": 3.9, "bonds": "O at 2.15, O at 2.16, O at 2.18, O at 2.19, O at 2.23 Å"}], "other_minima": [{"uncorrected_energy_over_this_in_hse06_ev": 0.2, "unpaired_electrons": 1}], "unpaired_electrons_tried_in_either_method": [1], "starts": {"HSE06": 3, "r²SCAN": 14}, "largest_force_ev_per_angstrom": 0.012, "relaxed_positions_of_atoms_that_moved_over_0.15_angstrom": {"Ga7": [9.58, 3.92, 11.24], "Ga8": [-0.03, 5.15, 2.89], "In17": [3.87, 9.66, 6.93], "In22": [-0.5, 2.25, 8.24], "O31": [2.6, 2.5, 8.72], "O41": [2.12, 6.96, 10.43], "O42": [8.57, 1.59, 9.37], "O43": [2.32, 4.43, 10.56], "O47": [10.83, 3.82, 9.86], "O49": [3.08, 8.07, 7.97], "O50": [10.28, 6.59, 9.8], "O51": [8.03, 4.34, 10.4], "O73": [10.29, 3.54, 6.64], "O79": [10.02, 5.35, 1.37], "O82": [7.48, 6.89, 0.48], "Zn95": [1.58, 2.55, 10.48], "Al105": [0.95, 5.55, 9.8]}}]}